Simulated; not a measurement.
{"material": "amorphous Hf₈₈Ba₁₂ oxynitride with 41% N", "nominal_atomic_percent": {"Ba": 4.69, "Hf": 34.37, "N": 24.99, "O": 35.95}, "how_its_cells_were_made": "The learned potential PET-MAD-S 1.6 cooled 6 melts of about 100 atoms (starting temperature 4300 to 4500 K) at 95 to 99 K/ps, with its pressure corrected to DFT's, to 45% of their starting temperature, and then to 300 K in a few ps. VASP, in r²SCAN+rVV10 without spin, then relaxed each glass's atoms and volume at 0 K. Springs kept the hot anions from pairing. So fast a quench leaves more disorder than a real glass has, and the composition may really crystallise or unmix.", "cell": "Number 1 of 6. One cell's values scatter about the glass's.", "atoms_in_the_cell": {"Ba": 5, "Hf": 33, "N": 24, "O": 35}, "structure": {"method": "A learned potential's quench, last relaxed in r²SCAN+rVV10 by our DFT code.", "cubic_cell_side_angstrom": 11.005, "positions_angstrom": {"Ba": [[3.97, 10.97, 0.95], [7.67, 1.07, 6.57], [7.51, 9.49, 3.02], [7.81, 0.88, 10.58], [9.22, 4.28, 5.78]], "Hf": [[4.95, 7.12, 0.6], [4.06, 1.1, 8.36], [1.86, 6.01, 0.45], [9.68, 1.75, 3.2], [2.93, 8.95, 6.44], [6.73, 4.36, 0.67], [10.87, 9.27, 0.84], [5.68, 9.5, 8.41], [6.51, 2.2, 3.17], [11.0, 6.86, 7.37], [1.14, 10.7, 3.38], [3.75, 3.41, 10.65], [5.99, 7.14, 6.22], [1.65, 2.2, 5.59], [2.1, 8.82, 9.56], [10.85, 7.18, 3.73], [8.73, 8.94, 7.58], [4.07, 0.24, 4.69], [6.29, 4.27, 8.56], [0.09, 10.5, 6.2], [9.37, 5.16, 9.59], [0.5, 0.54, 9.07], [4.27, 4.63, 2.62], [3.92, 6.24, 8.76], [8.08, 8.02, 10.39], [1.14, 3.9, 8.73], [9.66, 5.12, 1.7], [7.14, 5.7, 3.53], [1.28, 4.03, 3.03], [3.89, 8.08, 3.35], [4.82, 3.43, 5.92], [0.53, 2.47, 0.47], [2.42, 5.63, 5.77]], "N": [[7.97, 4.09, 2.34], [3.35, 6.45, 1.94], [7.82, 3.78, 9.78], [6.92, 8.94, 6.69], [0.59, 5.83, 2.4], [1.12, 10.29, 10.56], [10.37, 0.28, 4.5], [6.0, 5.87, 1.83], [5.31, 3.12, 1.51], [1.98, 7.12, 7.69], [5.13, 5.03, 10.25], [9.02, 6.59, 3.16], [2.43, 3.73, 1.31], [1.87, 2.11, 9.62], [10.5, 4.96, 7.92], [1.94, 10.45, 5.37], [9.34, 7.38, 8.77], [2.53, 4.93, 9.65], [10.93, 4.45, 10.68], [3.3, 7.36, 10.35], [10.59, 3.25, 2.07], [8.87, 9.29, 0.67], [2.97, 4.23, 4.35], [0.26, 8.92, 2.8]], "O": [[4.28, 5.48, 6.56], [5.19, 8.67, 1.85], [5.45, 0.4, 3.06], [10.28, 8.52, 6.2], [1.45, 9.82, 7.88], [6.71, 3.54, 6.72], [0.17, 3.07, 4.54], [5.45, 6.94, 4.21], [0.69, 7.63, 10.91], [8.19, 2.29, 4.45], [6.04, 8.13, 10.16], [4.6, 1.67, 10.25], [2.5, 1.43, 3.81], [4.47, 7.99, 7.59], [3.81, 10.09, 9.41], [7.54, 6.14, 5.54], [5.74, 4.11, 4.11], [4.51, 9.24, 4.95], [7.67, 9.66, 9.14], [9.79, 10.7, 7.86], [4.22, 10.54, 6.95], [6.25, 6.16, 8.06], [8.03, 1.07, 2.2], [1.85, 3.91, 6.81], [8.48, 6.13, 0.22], [0.57, 1.39, 7.08], [0.33, 6.08, 5.47], [0.27, 0.73, 1.82], [2.99, 9.88, 2.97], [6.0, 0.54, 8.41], [2.58, 7.49, 4.9], [3.5, 1.81, 6.32], [4.57, 3.16, 8.12], [10.23, 1.52, 10.22], [5.58, 1.7, 5.07]]}}, "density": {"method": "The volume that VASP's r²SCAN+rVV10 gave after the learned potential's quench.", "known_error": "It was 4% from the measured density (root mean square) in 45 oxide glasses and dense films.", "g_per_cm3": 9.31}, "thermal_conductivity": {"method": "Calculated by the harmonic theory of Allen and Feldman, in r²SCAN+rVV10 without spin, by our plane-wave PAW DFT code. That relaxed the cell's atoms again at its volume, to 0.003 eV/Å, and found its force constants by perturbation theory, at 500 eV and Γ. They were interpolated to 4×4×4 wavevectors, with the long-ranged forces of the Born charges. A mode's diffusivity sums its couplings to the others by the heat flux, and we gave that sum's delta function a Gaussian's standard deviation of 1.1 meV, which is four spacings of the lower half of the modes. The modes have Bose–Einstein statistics, and the structure is frozen at every temperature. Anharmonicity, the long free paths of sound waves, any electrons' heat and a film's interfaces are left out.", "known_error": "It usually reads low, and it failed its check on films. For about 55 bulk oxide glasses at room temperature, it gave a median 0.8 of the measured value, and 0.65 to 1.1 for eight in ten. About a quarter of those were measured as diffusivities, which we multiplied by our own heat capacities. For 19 oxide and nitride films the median was 0.8 too, but that range was 0.5 to 1.6, and it predicted the changes between one laboratory's films no better than assuming none. In–Zn and In–Ga–Zn oxides read 0.45 to 0.75, and no oxide of Hf or Zr could be checked. Other temperatures are nearly unchecked, and the cold values can be much lower still, as Si₃N₄'s was at 100 K.", "at_300_k_w_per_m_k": 0.723, "along_x_y_and_z_at_300_k_w_per_m_k": [0.712, 0.68, 0.777], "by_temperature_w_per_m_k": {"100 K": 0.383, "150 K": 0.505, "200 K": 0.601, "250 K": 0.672, "300 K": 0.723, "400 K": 0.788, "500 K": 0.825, "600 K": 0.846}}, "dielectric_response": {"method": "Perturbation theory in r²SCAN+rVV10 by our DFT code, on a shifted 2×2×2 mesh, with the ions' part from the harmonic modes at Γ. One soft mode can dominate that part in a cell.", "known_error": "These weren't themselves checked against measurements. In 356 oxide cells both constants were a median 2% above those of a method in VASP, whose static constant erred by about 25% against measured oxides. That one was 1.6 to 1.8 times too high for five of nine films with much La or Zr, and only 0.4 to 0.6 of the four highest measured constants, those of Nb₂O₅, SrTa₂O₆, LaLuO₃ and a bismuth borate.", "electronic_dielectric_constant": 5.42, "static_dielectric_constant": 24.1, "mean_born_charges_e": {"Ba": 3.01, "Hf": 4.66, "N": -3.14, "O": -2.67}}, "run_times": ["r²SCAN+rVV10 relaxation, perturbation theory with a field and Allen–Feldman sums in our DFT code (97 atoms): 1,054 s on 16 vCPUs (AMD EPYC)."]}